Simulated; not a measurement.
{"kind": "the pinning of a ferroelectric domain wall by a point defect", "material": "GaN", "phase": "wurtzite (P6₃mc), whose non-polar parent has flat hexagonal layers. That phase is assumed, and needn't be the stable one, nor switch in practice", "condition": "on its own relaxed lattice", "wall": "180° wall on (21-30), an IDB* with a kink every 2½ cells, whose step moves those kinks", "defect": "a vacancy of Ga, with a charge of −3", "site": "at (0.333, 0.667, 0) of the non-polar parent's cell", "method": "Plane-wave PAW DFT at 0 K, with no applied field and no zero-point energy, in our DFT code, whose builds are named with the runs below. The main method is r²SCAN+rVV10, on whose forces the structures were relaxed. The periodic cell has 216 sites and two walls, and is 28 Å long. Its vectors are held at the clean cell's, midway through a step. The defect repeats every 8.4 Å along the wall, one to 87 Å², and every energy is for that area. A uniform background balances its charge, with no correction. Its images make a charged sheet, whose field can attract a wall that is more polarisable than a domain. One wall was put at 8 places, 1.0 Å apart. At each, the defect began on its own site, wherever the switching had carried that, and its diffusion wasn't searched. Deep in a domain the defect lies 8.7 Å or more from either wall. Each time DFT relaxed it, the learned potential PET-MAD then relaxed 11 shaken copies, and DFT tried the lowest other forms that it found, and those from the wall's other places, if any. A wall's stated distance leaves out any slide or lean of under a fifth of a step. At its lowest place, the host's moves and any empty site count from a clean cell whose wall lies only about there, which can shift them by 0.1 Å or more. A climbing elastic band joins each place to the next. It began on the clean wall's path, and on another too where PET-MAD found a lower one from other orders of the moving rows. The values in r²SCAN, PBEsol, LDA and HSE06 are single points on the main method's structures, stretched to each one's own lattice, which tend to agree better than separate relaxations would. Our DFT code's energies are on a shifted 2×2×1 k-mesh, at a cutoff of 540 eV (510 in HSE06). Its search for lower electronic states was on for each of those points, which were closed shells, without spin.", "numerical_checks": "For 55 cases in AlN, GaN and ZnO, a cell of 1.5 or 2 times the area, with longer columns, changed 54 bindings by 0.012 eV on average (7% of their mean size, and 0.15 eV at most, though some under 0.04 eV rose by half or more), and one by 0.22 eV, or 46% (GaN's N vacancy with a charge of +3, which took another form in the wider cell). But the barrier through the defect, less the clean wall's, fell in 46 of the 47 that have one, on average by about 100% of its mean size, and in nine enough to change its sign. For three defects in PbTiO₃, at 2.25 times the area, those two changes were 27% and 87%. For six at HfO₂'s Pbca wall, at twice the area, they were 7% and 104%, and for a charged vacancy the second changed sign. At another of HfO₂'s (010) walls three bindings fell by 8 to 38%, most for a charged vacancy that had held the wall partway through a step. So barriers, and such bindings, hold only for the cell that is named. Other walls of fluorites, and the niobates, hadn't been compared so. In 16 cases VASP's bindings on the same structures differed by 4% on average. Three times as many shaken copies changed none of 15 defects in AlN, HfO₂ and PbTiO₃ by over 1 meV, but shakes can miss a lower form altogether. Only fluorites can have had such starts, and the method says if they did. ", "series": ["The 180° wall on (21-30), an IDB* with a kink every 2½ cells, whose step moves those kinks, in GaN, on its own relaxed lattice, with a defect at (0.333, 0.667, 0) of the non-polar parent's cell, in a supercell of 216 sites, changing the defect"], "lab_check": "No measured barrier or binding energy was found, nor any directly measured wall energy, so those are unchecked. The main method met five of six marks on walls' structure and gap, which were set beforehand. At GaN's (10-10) wall one domain's Ga layers lie 7.5 pm along c from the other's N layers, against a measured 8 ± 1 (7% less), and the wall expands by 4.7 pm, against 0 ± 4, which is the miss (1.7% of the planes' spacing; Labat et al., doi:10.1021/acsnano.5b03857). That plane is lower than (11-20), as is seen. The gap there is unchanged within 0.4%, where luminescence suggests a fall of 0.55% (arXiv:1607.04036). That met its mark only barely, so small changes of a gap shouldn't be trusted. In GaN with 31% Sc, the steps between facing columns are 2% larger for the metals, and 15% smaller for N, than those imaged in a film that its authors modelled at that share (arXiv:2312.08645).", "frame": "The wall lies in the xy plane, with the domain A above it and B below, and a step moves it upwards, so that B grows. From the non-polar parent, A's cations are shifted against its anions towards +x, and B's towards −x, and at a 90° wall both towards +z as well. A row is a line of atoms along x.", "meanings": "The binding energy is how far the lowest of the wall's places lies below the defect deep in the domain that it prefers. It's about zero or negative for a defect that repels the wall. The highest climb is the largest rise from any place to a later one as the wall passes, where steps beyond those calculated are taken to have the clean barrier.", "binding_energy_eV": {"r²SCAN+rVV10": 0.607, "r²SCAN": 0.581, "PBEsol": 0.584, "LDA": 0.608, "HSE06": 0.582}, "energy_deep_in_B_less_that_deep_in_A_eV": {"r²SCAN+rVV10": 0.0, "r²SCAN": 0.0, "PBEsol": 0.0, "LDA": 0.0, "HSE06": 0.0}, "clean_wall's_barrier_eV": {"r²SCAN+rVV10": 1.138, "r²SCAN": 1.135, "PBEsol": 1.095, "LDA": 1.146, "HSE06": 1.137}, "barrier_of_the_step_through_the_defect_upwards_and_downwards_eV": {"r²SCAN+rVV10": [0.341, 0.344], "r²SCAN": [0.365, 0.368], "PBEsol": [0.357, 0.36], "LDA": [0.354, 0.356], "HSE06": [0.383, 0.387]}, "highest_climb_to_pass_the_defect_upwards_and_downwards_eV": {"r²SCAN+rVV10": [1.931, 1.745], "r²SCAN": [1.907, 1.716], "PBEsol": [1.858, 1.678], "LDA": [1.943, 1.754], "HSE06": [1.922, 1.719]}, "agreement": "The methods agree on the sign of the defect's binding energy to the wall, and span 4% of the largest value. The methods agree on the sign of the barrier of the step through the defect, as the mean of its two directions, less the clean wall's, and span 7% of the largest value. The methods agree on the sign of the highest climb to pass the defect, in the harder direction, less the clean wall's barrier, and span 4% of the largest value.", "as_the_wall_passes": {"states": ["defect deep in A", "wall 3.5 Å below the defect", "top of band 1", "wall 2.4 Å below the defect", "top of band 2", "wall 1.4 Å below the defect", "top of band 3", "wall 0.3 Å below the defect", "top of band 4", "wall 0.7 Å above the defect", "top of band 5", "wall 1.7 Å above the defect", "top of band 6", "wall 2.8 Å above the defect", "top of band 7", "wall 3.8 Å above the defect", "defect deep in B"], "energies_eV": {"r²SCAN+rVV10": [0.0, -0.089, 1.082, 0.154, 0.589, -0.607, 0.499, -0.447, -0.105, -0.449, 0.706, 0.295, 1.324, 0.202, 1.163, -0.017, 0.0], "r²SCAN": [0.0, -0.094, 1.073, 0.158, 0.614, -0.581, 0.521, -0.416, -0.051, -0.419, 0.734, 0.303, 1.325, 0.207, 1.156, -0.02, 0.0], "PBEsol": [0.0, -0.081, 1.044, 0.149, 0.582, -0.584, 0.482, -0.429, -0.071, -0.431, 0.678, 0.279, 1.274, 0.191, 1.117, -0.015, 0.0], "LDA": [0.0, -0.086, 1.095, 0.159, 0.593, -0.608, 0.506, -0.45, -0.096, -0.451, 0.708, 0.295, 1.334, 0.205, 1.172, -0.016, 0.0], "HSE06": [0.0, -0.096, 1.075, 0.166, 0.625, -0.583, 0.524, -0.409, -0.026, -0.413, 0.749, 0.317, 1.339, 0.216, 1.162, -0.019, 0.0]}}, "in_r²SCAN+rVV10": {"clean_wall_energy_mJ_per_m2": 390, "single_domain": {"lattice_Å": {"a": 3.177, "c": 5.174}, "change_of_polarisation_as_the_wall_passes_by_Berry_phases_µC_per_cm2": 268.4}, "deep_in_A": {"a vacancy of Ga": {"distances_of_the_nearest_counter_ions_from_the_empty_site_Å": [2.07, 2.1, 2.15, 2.17, 3.3]}, "furthest_move_of_a_host_atom": "N, by 0.23 Å"}, "deep_in_B": {"a vacancy of Ga": {"distances_of_the_nearest_counter_ions_from_the_empty_site_Å": [2.07, 2.1, 2.16, 2.17, 3.3]}, "furthest_move_of_a_host_atom": "N, by 0.23 Å"}, "at_the_lowest_of_the_wall's_places": {"a vacancy of Ga": {"distances_of_the_nearest_counter_ions_from_the_empty_site_Å": [2.0, 2.07, 2.08, 2.59, 3.31]}, "furthest_move_of_a_host_atom": "N, by 0.62 Å"}}, "from_the_last_filled_level_to_the_first_empty_one_on_the_k-mesh_deep_in_A_deep_in_B_and_at_the_lowest_place_eV": {"about": "The charged sheet bends the bands across this cell, which can narrow these by 1 eV or more, and in a squat cell its images can widen them. So they're neither the crystal's gap nor a lone defect's level.", "r²SCAN+rVV10": [1.16, 1.16, 1.24], "HSE06": [1.94, 1.94, 2.02], "with_the_walls_and_no_defect": {"r²SCAN+rVV10": 3.39, "HSE06": 4.23}}, "structure_in_r²SCAN+rVV10": {"about": "The atoms within 3.9 Å of the defect at the lowest of the wall's places, in Å from it.", "atoms": ["N -0.652 1.862 0.323", "N -0.053 -0.640 -1.965", "N -0.658 -1.325 1.457", "Ga 1.791 -0.607 -1.742", "N 2.585 -0.065 -0.141", "Ga -2.508 1.717 0.283", "Ga 0.009 2.341 1.982", "Ga -2.508 -1.201 1.296", "Ga 0.012 -0.632 3.017", "Ga -0.022 2.958 -1.018", "Ga 0.001 -2.989 0.986", "Ga 2.595 1.760 0.276", "Ga 2.595 -1.234 1.318", "Ga -0.669 -2.348 -2.180", "Ga -0.699 0.580 -3.165", "N -3.312 -0.008 0.024", "N -0.605 1.168 3.450", "N 1.974 2.367 2.038", "N 1.974 -0.624 3.085", "N 1.971 2.981 -1.075", "N -0.589 -3.628 -0.743", "N 1.961 -3.037 1.005", "Ga -3.258 -0.622 -1.787", "N -0.084 2.382 -2.918"]}, "run_times": ["r²SCAN+rVV10 relaxation of the unit cell in our DFT code, with starts or steps proposed by the learned potential PET-MAD, and its Berry phases (4 atoms): 25 s on 8 vCPUs (AMD EPYC).", "r²SCAN+rVV10 relaxations and elastic bands of a clean wall in our DFT code, with starts or steps proposed by the learned potential PET-MAD (108 atoms): 1,706 s on 8 vCPUs (AMD EPYC).", "r²SCAN+rVV10 single points in our DFT code, with a search for lower electronic states (108 atoms): 219 s on 8 vCPUs (AMD EPYC).", "r²SCAN+rVV10 relaxations and elastic bands of the clean wall in the defect's cell, in our DFT code, with starts or steps proposed by the learned potential PET-MAD (216 atoms): 3,558 s on 32 vCPUs (AMD EPYC).", "r²SCAN+rVV10 relaxations of the defect with the wall at one place, in our DFT code, with starts or steps proposed by the learned potential PET-MAD, 10 runs (215 atoms): 233 to 363 s each on 16 vCPUs (AMD EPYC).", "r²SCAN+rVV10 relaxations in our DFT code, where the defect's forms at the wall's places differed, from each other's (215 atoms): 1,432 s on 16 vCPUs (AMD EPYC).", "r²SCAN+rVV10 elastic bands of one step of the wall, in our DFT code, with starts or steps proposed by the learned potential PET-MAD, 7 runs (215 atoms): 1,144 to 3,093 s each on 16 vCPUs (AMD EPYC).", "r²SCAN+rVV10 single points in our DFT code, with a search for lower electronic states, 2 runs (215 to 216 atoms): 608 to 1,747 s each on 16 vCPUs (AMD EPYC).", "r²SCAN relaxation of the unit cell in our DFT code, with starts or steps proposed by the learned potential PET-MAD, and its Berry phases (4 atoms): 25 s on 8 vCPUs (AMD EPYC).", "r²SCAN single points in our DFT code, with a search for lower electronic states, 2 runs (215 to 216 atoms): 405 to 1,362 s each on 16 vCPUs (AMD EPYC).", "PBEsol relaxation of the unit cell in our DFT code, with starts or steps proposed by the learned potential PET-MAD, and its Berry phases (4 atoms): 22 s on 8 vCPUs (AMD EPYC).", "PBEsol single points in our DFT code, with a search for lower electronic states, 2 runs (215 to 216 atoms): 394 to 1,062 s each on 16 vCPUs (AMD EPYC).", "LDA relaxation of the unit cell in our DFT code, with starts or steps proposed by the learned potential PET-MAD, and its Berry phases (4 atoms): 28 s on 8 vCPUs (AMD EPYC).", "LDA single points in our DFT code, with a search for lower electronic states, 2 runs (215 to 216 atoms): 319 to 1,045 s each on 16 vCPUs (AMD EPYC).", "HSE06 relaxation of the unit cell in our DFT code, with starts or steps proposed by the learned potential PET-MAD (4 atoms): 28 s on 8 vCPUs (AMD EPYC).", "HSE06 single points in our DFT code, with a search for lower electronic states (216 atoms): 190 s on one H200.", "HSE06 single points in our DFT code, with a search for lower electronic states (215 atoms): 424 s on one H100."]}